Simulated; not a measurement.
{"material": "amorphous Mg₂Sc₂O₅ on monolayer WS₂", "family": "amorphous insulators on monolayer channels", "design": {"channel": "WS2", "host": "Mg", "guest": "Sc", "share": 0.5, "nitrogen": 0}, "what": "one periodic stack of amorphous Mg₂Sc₂O₅ and monolayer WS₂, with two interfaces", "formula": "Mg28Sc28W12H8O74S24", "method": "A stack is periodic, with one perfect trigonal prismatic sheet of 12 formula units between the two faces of a film of the insulator. The film was melted and quenched alone by the learned potential PET-MAD, with every mass set to 25 u, and four hydrogens on each face, which extra anions balance (two H₂O in an oxide). Restraints kept it within 21 Å, the anions apart, and each hydrogen on an anion near its face. That potential, with D3's dispersion, laid the sheet on the film and set the stack's height. Then r²SCAN+rVV10 relaxed its atoms for up to about eight steps at Γ, and r²SCAN at one other k-point lined up the sheet and the film's middle by the potentials at their atoms. The insulator's edges are medians over 6 cells of the glass alone, which PET-MAD quenched and r²SCAN relaxed. They are from PBE0 with 1/ε∞ of exact exchange, in one snapshot of PET-MAD's zero-point and 300 K vibrations. The sheet is cut from the 2H crystal, as r²SCAN+rVV10 relaxes that. Its edges are the free sheet's in HSE06, each moved as spin–orbit coupling moves r²SCAN's. The code is our DFT code, but for the crystal, the spin–orbit shifts and the glass's ε∞, which are VASP's.", "check_against_measurements": {"summary": "This method failed its check, against 20 barriers for holes by photoemission on MoS₂ and WS₂ of one or more layers. A change of insulator was 1.31 eV off (root mean square), where 0.5 was allowed and predicting no change gives 1.28. The values were 1.0 eV off, and the worst, one each of TiO₂ and ZnO, 2.5 eV. Three changes of channel on silica were 0.95 eV off, against 0.57. Six conduction edges by internal photoemission were from 0.4 eV too low to 1.4 eV too high. These figures are from before hydrogen was tethered to the anions in the melt. The channel's gap, which the barrier for electrons subtracts, is unchecked, as are the density, the permittivity and the bonds.", "properties": {}}, "caveats": ["The barriers rest on the dipoles of the film's faces, which the potential and the assumed amount of hydrogen set, and the standard errors leave that out. The potential feels no long-range field, and nothing keeps a film unpolarised. So a stack's barriers are for the film's middle, between faces whose own can differ by 2 eV. An insulator that is grown on a sheet may meet it quite differently, and its screening of the sheet's gap isn't included.", "A stack has a gap if r²SCAN gives it over 0.3 eV at its one k-point. The others are averaged in, and the mean is unsound if they are the majority.", "By our own rule, a cell is partly crystallised if its cations' strongest Bragg peak is over half a perfect crystal's. Glassy ones have 0.15 to 0.4 of it, and some lie between.", "The hybrid's gaps of these glasses can miss those of real films by about 2 eV either way. Silica's is 9.9 eV against a measured 8.9 (Afanas'ev and Stesmans, 2000).", "The quick quench leaves defects in some films, such as molecules of water, or silicon with under four anions."], "this_stack": {"electron_barrier_ev": 2.605, "hole_barrier_ev": 1.076, "r2scan_gap_at_one_k_point_ev": 2.017}, "mean_of_all_stacks": {"electron_barrier_ev": 2.546, "hole_barrier_ev": 1.136, "percent_with_a_gap": 100.0}, "partly_crystallised": false, "strongest_bragg_peak_of_the_cations": 0.281, "closest_pair_across_without_hydrogen": {"atoms": "S–O", "angstrom": 2.79}, "hydrogens_on_no_anion": 0, "oxygens_with_two_or_more_hydrogens": 0, "quench_ps": 14.7, "structure_from_learned_potential": {"lattice_angstrom": [[10.97, 0.0, 0.0], [-5.485, 9.5, 0.0], [0.0, 0.0, 23.507]], "sites_fractional": [["W", 0.1826, 0.6341, 0.0601], ["S", 0.8542, 0.2995, 0.9946], ["S", 0.8479, 0.2996, 0.1261], ["W", 0.3485, 0.9655, 0.0585], ["S", 0.0164, 0.6335, 0.9931], ["S", 0.0152, 0.6331, 0.1262], ["W", 0.1831, 0.1327, 0.0606], ["S", 0.849, 0.8005, 0.9935], ["S", 0.8489, 0.7985, 0.1272], ["W", 0.3503, 0.4671, 0.0598], ["S", 0.0144, 0.1303, 0.9963], ["S", 0.016, 0.1323, 0.1276], ["W", 0.5157, 0.7996, 0.0595], ["S", 0.1827, 0.4673, 0.9948], ["S", 0.1843, 0.4672, 0.1264], ["W", 0.5161, 0.3001, 0.0591], ["S", 0.1814, 0.9671, 0.9931], ["S", 0.1844, 0.9666, 0.1261], ["W", 0.6827, 0.6337, 0.06], ["S", 0.3477, 0.2993, 0.9933], ["S", 0.3508, 0.3007, 0.1259], ["W", 0.8472, 0.9641, 0.0611], ["S", 0.5158, 0.6329, 0.9931], ["S", 0.5158, 0.6336, 0.1263], ["W", 0.6833, 0.1315, 0.0588], ["S", 0.3483, 0.7983, 0.9925], ["S", 0.3494, 0.8014, 0.1259], ["W", 0.8497, 0.4672, 0.0596], ["S", 0.5166, 0.1336, 0.9922], ["S", 0.5167, 0.1318, 0.1237], ["W", 0.0155, 0.8, 0.0598], ["S", 0.683, 0.4675, 0.9933], ["S", 0.6818, 0.4656, 0.1259], ["W", 0.0172, 0.2994, 0.0614], ["S", 0.6832, 0.9651, 0.993], ["S", 0.6806, 0.9665, 0.1265], ["O", 0.4195, 0.7383, 0.8278], ["Mg", 0.5373, 0.358, 0.2949], ["Mg", 0.062, 0.9308, 0.6871], ["Sc", 0.0136, 0.5524, 0.4996], ["O", 0.6433, 0.507, 0.3682], ["Mg", 0.8181, 0.4841, 0.3677], ["O", 0.7466, 0.3291, 0.8821], ["O", 0.6123, 0.1916, 0.5332], ["Sc", 0.8633, 0.7076, 0.6099], ["Sc", 0.0441, 0.7873, 0.4028], ["Sc", 0.7294, 0.4245, 0.7067], ["O", 0.9522, 0.9005, 0.7575], ["Sc", 0.0805, 0.2772, 0.5233], ["Sc", 0.4957, 0.4802, 0.6539], ["O", 0.2247, 0.8115, 0.3575], ["Sc", 0.9055, 0.044, 0.7966], ["O", 0.9944, 0.2045, 0.6118], ["O", 0.7882, 0.7779, 0.5455], ["Sc", 0.2138, 0.6525, 0.8415], ["O", 0.163, 0.2942, 0.3272], ["O", 0.4737, 0.641, 0.6094], ["O", 0.2086, 0.1326, 0.6714], ["Sc", 0.1282, 0.4128, 0.3878], ["O", 0.377, 0.387, 0.4248], ["Sc", 0.4743, 0.5519, 0.3632], ["Sc", 0.8741, 0.9933, 0.5809], ["Mg", 0.4826, 0.854, 0.6346], ["O", 0.5148, 0.9849, 0.3196], ["O", 0.7924, 0.0475, 0.3828], ["Mg", 0.4029, 0.7843, 0.3516], ["O", 0.7294, 0.8234, 0.8258], ["Mg", 0.458, 0.0201, 0.4983], ["Mg", 0.8583, 0.5157, 0.8441], ["O", 0.2673, 0.3878, 0.5574], ["O", 0.9687, 0.4237, 0.3529], ["Sc", 0.2032, 0.2664, 0.8239], ["Mg", 0.7005, 0.8446, 0.6872], ["O", 0.6927, 0.5293, 0.6321], ["O", 0.1612, 0.8079, 0.4891], ["O", 0.3398, 0.1983, 0.8004], ["O", 0.4483, 0.4761, 0.2867], ["Sc", 0.2359, 0.2109, 0.3807], ["O", 0.759, 0.0111, 0.7363], ["O", 0.6986, 0.4817, 0.7951], ["O", 0.4084, 0.2053, 0.3503], ["O", 0.7096, 0.2753, 0.4198], ["Mg", 0.9076, 0.3272, 0.6132], ["O", 0.93, 0.342, 0.5271], ["O", 0.5807, 0.7651, 0.359], ["Mg", 0.6048, 0.7791, 0.5529], ["O", 0.7806, 0.1046, 0.8439], ["O", 0.4543, 0.8951, 0.4324], ["Mg", 0.6768, 0.2017, 0.8163], ["O", 0.7584, 0.1122, 0.2653], ["Mg", 0.4987, 0.4002, 0.7864], ["O", 0.5074, 0.8125, 0.7204], ["O", 0.6982, 0.316, 0.3066], ["Mg", 0.0026, 0.3959, 0.7563], ["O", 0.8467, 0.8069, 0.4194], ["O", 0.0418, 0.4642, 0.6693], ["O", 0.23, 0.8427, 0.8598], ["O", 0.5125, 0.3287, 0.7096], ["O", 0.2054, 0.9093, 0.7394], ["Sc", 0.9282, 0.0196, 0.4354], ["O", 0.3667, 0.4604, 0.8092], ["Mg", 0.3636, 0.8684, 0.7335], ["O", 0.9121, 0.5966, 0.4392], ["O", 0.8737, 0.5706, 0.5518], ["Sc", 0.3309, 0.7169, 0.4849], ["Sc", 0.4995, 0.1479, 0.6058], ["Sc", 0.5988, 0.9127, 0.8005], ["O", 0.8834, 0.8836, 0.6481], ["Sc", 0.7917, 0.2296, 0.3495], ["O", 0.3088, 0.0362, 0.5638], ["Mg", 0.589, 0.1387, 0.2617], ["Mg", 0.678, 0.1218, 0.7021], ["Mg", 0.2655, 0.4621, 0.2767], ["O", 0.071, 0.2351, 0.4378], ["O", 0.4649, 0.313, 0.5951], ["O", 0.4714, 0.0283, 0.6728], ["Mg", 0.254, 0.1851, 0.5878], ["O", 0.9415, 0.6755, 0.3313], ["Mg", 0.9154, 0.2883, 0.8822], ["Mg", 0.1235, 0.2559, 0.6831], ["O", 0.9372, 0.7162, 0.8373], ["Sc", 0.095, 0.9057, 0.8178], ["O", 0.1689, 0.5381, 0.4545], ["O", 0.7942, 0.843, 0.2817], ["Sc", 0.3845, 0.0131, 0.3741], ["O", 0.4996, 0.6854, 0.4821], ["O", 0.0672, 0.0595, 0.8478], ["O", 0.8942, 0.6253, 0.7135], ["O", 0.0585, 0.2461, 0.7629], ["Sc", 0.2239, 0.8198, 0.5776], ["O", 0.1162, 0.0072, 0.4108], ["Sc", 0.4012, 0.6097, 0.7532], ["Sc", 0.2604, 0.5492, 0.6191], ["Mg", 0.1973, 0.0122, 0.4901], ["O", 0.3901, 0.1169, 0.4506], ["O", 0.4296, 0.8679, 0.5518], ["Mg", 0.6969, 0.9365, 0.3117], ["Sc", 0.797, 0.6953, 0.7751], ["Mg", 0.6302, 0.8728, 0.4325], ["O", 0.5156, 0.0386, 0.7839], ["O", 0.2816, 0.7417, 0.6524], ["O", 0.0121, 0.471, 0.838], ["Mg", 0.7638, 0.1943, 0.4867], ["O", 0.4799, 0.2174, 0.2324], ["Sc", 0.6784, 0.407, 0.5624], ["Mg", 0.0904, 0.627, 0.313], ["Mg", 0.4313, 0.4804, 0.502], ["O", 0.0785, 0.0828, 0.5311], ["Mg", 0.7825, 0.7165, 0.3421], ["O", 0.17, 0.5678, 0.2507], ["O", 0.68, 0.932, 0.6142], ["O", 0.7815, 0.014, 0.496], ["O", 0.2028, 0.6351, 0.7582], ["O", 0.301, 0.45, 0.6859], ["O", 0.1815, 0.6181, 0.5558], ["Sc", 0.5407, 0.3212, 0.4265], ["O", 0.6083, 0.4669, 0.4939], ["O", 0.7901, 0.3001, 0.7489], ["Sc", 0.3566, 0.1256, 0.7273], ["O", 0.2965, 0.5784, 0.3484], ["Mg", 0.7866, 0.6561, 0.4804], ["O", 0.7164, 0.2851, 0.6376], ["O", 0.6006, 0.6302, 0.7242], ["Sc", 0.09, 0.6634, 0.6924], ["O", 0.1012, 0.3033, 0.8909], ["O", 0.0714, 0.7938, 0.631], ["H", 0.8366, 0.1482, 0.2395], ["H", 0.1405, 0.5675, 0.2122], ["H", 0.386, 0.1707, 0.218], ["H", 0.8614, 0.8684, 0.2517], ["H", 0.0893, 0.2272, 0.9153], ["H", 0.3287, 0.9136, 0.8583], ["H", 0.725, 0.8049, 0.866], ["H", 0.6828, 0.3097, 0.9132]]}, "structure_after_r2scan": {"lattice_angstrom": [[10.97, 0.0, 0.0], [-5.485, 9.5, 0.0], [0.0, 0.0, 23.507]], "sites_fractional": [["W", 0.2542, 0.649, 0.0646], ["S", 0.9212, 0.3156, 0.9986], ["S", 0.921, 0.316, 0.1314], ["W", 0.42, 0.9817, 0.0652], ["S", 0.0874, 0.6496, 0.9975], ["S", 0.087, 0.6505, 0.1304], ["W", 0.2556, 0.1498, 0.0655], ["S", 0.9204, 0.8167, 0.9979], ["S", 0.921, 0.8155, 0.132], ["W", 0.4212, 0.4833, 0.0638], ["S", 0.088, 0.1476, 0.9998], ["S", 0.0881, 0.1495, 0.1324], ["W", 0.5874, 0.816, 0.0647], ["S", 0.2534, 0.4823, 0.9975], ["S", 0.2559, 0.4827, 0.1313], ["W", 0.5872, 0.3165, 0.0652], ["S", 0.2548, 0.9837, 0.998], ["S", 0.2536, 0.9819, 0.1319], ["W", 0.7541, 0.65, 0.065], ["S", 0.4208, 0.3154, 0.9976], ["S", 0.4218, 0.3191, 0.1312], ["W", 0.9204, 0.9818, 0.0656], ["S", 0.5885, 0.6505, 0.9975], ["S", 0.5867, 0.6491, 0.1315], ["W", 0.7543, 0.1481, 0.0647], ["S", 0.4205, 0.816, 0.9979], ["S", 0.4204, 0.8149, 0.1318], ["W", 0.9201, 0.4829, 0.0646], ["S", 0.5865, 0.148, 0.9988], ["S", 0.5888, 0.1492, 0.1313], ["W", 0.0874, 0.817, 0.0643], ["S", 0.7538, 0.4842, 0.9985], ["S", 0.7541, 0.483, 0.132], ["W", 0.0885, 0.316, 0.0649], ["S", 0.7549, 0.9821, 0.9979], ["S", 0.7534, 0.9816, 0.1319], ["O", 0.4006, 0.7272, 0.8286], ["Mg", 0.515, 0.3472, 0.2918], ["Mg", 0.0424, 0.9281, 0.6857], ["Sc", 0.9956, 0.5518, 0.4974], ["O", 0.6219, 0.5008, 0.3641], ["Mg", 0.7988, 0.4804, 0.3654], ["O", 0.7402, 0.325, 0.8832], ["O", 0.5938, 0.1927, 0.5314], ["Sc", 0.8431, 0.7057, 0.608], ["Sc", 0.0264, 0.7844, 0.4009], ["Sc", 0.7104, 0.419, 0.7054], ["O", 0.9349, 0.8949, 0.7569], ["Sc", 0.063, 0.2741, 0.5228], ["Sc", 0.4774, 0.4772, 0.653], ["O", 0.2078, 0.8087, 0.3555], ["Sc", 0.8861, 0.0368, 0.7953], ["O", 0.9769, 0.2057, 0.6108], ["O", 0.7672, 0.7783, 0.5447], ["Sc", 0.1974, 0.6544, 0.839], ["O", 0.1398, 0.2848, 0.3257], ["O", 0.4585, 0.6462, 0.6108], ["O", 0.1902, 0.1296, 0.67], ["Sc", 0.1111, 0.4087, 0.3869], ["O", 0.3573, 0.3875, 0.4208], ["Sc", 0.4538, 0.545, 0.3575], ["Sc", 0.8555, 0.9929, 0.5807], ["Mg", 0.4636, 0.8513, 0.6346], ["O", 0.4985, 0.98, 0.3174], ["O", 0.772, 0.0435, 0.3819], ["Mg", 0.3838, 0.7788, 0.3493], ["O", 0.7125, 0.8179, 0.8255], ["Mg", 0.4379, 0.0198, 0.4976], ["Mg", 0.8438, 0.51, 0.8422], ["O", 0.2514, 0.3902, 0.5553], ["O", 0.9483, 0.4172, 0.3532], ["Sc", 0.185, 0.2611, 0.8228], ["Mg", 0.6784, 0.8376, 0.6862], ["O", 0.6741, 0.527, 0.6312], ["O", 0.1441, 0.8056, 0.4868], ["O", 0.3167, 0.1899, 0.7985], ["O", 0.4241, 0.4643, 0.2811], ["Sc", 0.2148, 0.2044, 0.3798], ["O", 0.7383, 0.0031, 0.7364], ["O", 0.6809, 0.4745, 0.7953], ["O", 0.3874, 0.199, 0.3479], ["O", 0.6864, 0.2704, 0.4172], ["Mg", 0.8937, 0.332, 0.6108], ["O", 0.9141, 0.3424, 0.5247], ["O", 0.5603, 0.7589, 0.3566], ["Mg", 0.5843, 0.7837, 0.5518], ["O", 0.7651, 0.0991, 0.844], ["O", 0.437, 0.8954, 0.4307], ["Mg", 0.66, 0.1942, 0.8151], ["O", 0.744, 0.1086, 0.2639], ["Mg", 0.4805, 0.3942, 0.786], ["O", 0.4869, 0.8073, 0.7205], ["O", 0.6791, 0.3105, 0.3028], ["Mg", 0.986, 0.3924, 0.7539], ["O", 0.8241, 0.8037, 0.4181], ["O", 0.0261, 0.4653, 0.6681], ["O", 0.2239, 0.8489, 0.8565], ["O", 0.494, 0.3253, 0.7088], ["O", 0.1856, 0.9044, 0.7372], ["Sc", 0.908, 0.0162, 0.4347], ["O", 0.3473, 0.4529, 0.8084], ["Mg", 0.3462, 0.8666, 0.7332], ["O", 0.8923, 0.5945, 0.4369], ["O", 0.8526, 0.5699, 0.5489], ["Sc", 0.3119, 0.7178, 0.4834], ["Sc", 0.4843, 0.1461, 0.605], ["Sc", 0.5785, 0.9047, 0.8011], ["O", 0.8631, 0.8811, 0.6474], ["Sc", 0.7713, 0.2246, 0.3485], ["O", 0.2924, 0.0334, 0.5626], ["Mg", 0.5731, 0.1318, 0.2595], ["Mg", 0.6708, 0.1179, 0.6961], ["Mg", 0.2385, 0.4476, 0.2739], ["O", 0.055, 0.2322, 0.4371], ["O", 0.4467, 0.3094, 0.5949], ["O", 0.4569, 0.0301, 0.674], ["Mg", 0.2373, 0.1811, 0.5866], ["O", 0.9238, 0.6714, 0.3292], ["Mg", 0.9049, 0.2844, 0.879], ["Mg", 0.1069, 0.2537, 0.6818], ["O", 0.9243, 0.7108, 0.8365], ["Sc", 0.08, 0.9032, 0.8166], ["O", 0.1519, 0.5417, 0.4507], ["O", 0.7767, 0.8387, 0.2799], ["Sc", 0.3689, 0.0094, 0.373], ["O", 0.4807, 0.6861, 0.481], ["O", 0.0471, 0.0534, 0.8481], ["O", 0.8746, 0.6193, 0.7132], ["O", 0.04, 0.2407, 0.7619], ["Sc", 0.205, 0.8173, 0.5771], ["O", 0.0945, 0.0017, 0.41], ["Sc", 0.3827, 0.6042, 0.7527], ["Sc", 0.2439, 0.5501, 0.6181], ["Mg", 0.1776, 0.0086, 0.489], ["O", 0.3691, 0.1157, 0.449], ["O", 0.4133, 0.8673, 0.5509], ["Mg", 0.6796, 0.9325, 0.3106], ["Sc", 0.7795, 0.6897, 0.7746], ["Mg", 0.6107, 0.8675, 0.4306], ["O", 0.4902, 0.0264, 0.7895], ["O", 0.2627, 0.7421, 0.6505], ["O", 0.9999, 0.4671, 0.8362], ["Mg", 0.7451, 0.1933, 0.4859], ["O", 0.4477, 0.1922, 0.2299], ["Sc", 0.6573, 0.4056, 0.5607], ["Mg", 0.0727, 0.6184, 0.3129], ["Mg", 0.4121, 0.4815, 0.498], ["O", 0.0613, 0.0809, 0.5309], ["Mg", 0.7634, 0.7121, 0.341], ["O", 0.1334, 0.5429, 0.2481], ["O", 0.663, 0.9394, 0.6153], ["O", 0.7657, 0.0148, 0.4958], ["O", 0.1899, 0.6377, 0.7563], ["O", 0.2826, 0.4479, 0.6847], ["O", 0.1641, 0.617, 0.5537], ["Sc", 0.5211, 0.3191, 0.4244], ["O", 0.5871, 0.4644, 0.4914], ["O", 0.7718, 0.2926, 0.7472], ["Sc", 0.3371, 0.1214, 0.7249], ["O", 0.2752, 0.573, 0.3433], ["Mg", 0.7681, 0.6551, 0.4797], ["O", 0.7006, 0.2846, 0.6353], ["O", 0.5827, 0.6246, 0.7246], ["Sc", 0.0727, 0.6648, 0.6921], ["O", 0.0818, 0.2877, 0.8939], ["O", 0.0505, 0.7903, 0.6295], ["H", 0.8277, 0.1509, 0.241], ["H", 0.0818, 0.5245, 0.2133], ["H", 0.3469, 0.1372, 0.2316], ["H", 0.8549, 0.8745, 0.2543], ["H", 0.0553, 0.1926, 0.9055], ["H", 0.3205, 0.9206, 0.8475], ["H", 0.7158, 0.8033, 0.8657], ["H", 0.6738, 0.303, 0.9135]]}, "definitions": "The barrier for holes is the channel's valence edge less the insulator's, and that for electrons is the insulator's conduction edge less the channel's. By our own rule, the glass's valence edge passes over one filled level for every 20 anions, which in oxides usually puts it 0.2 to 0.7 eV under the highest, and with nitrogen can put it further. Its conduction edge passes over up to as many empty levels that are spread over fewer than ten atoms.", "run_times": ["r²SCAN and HSE06 on the channel in our DFT code, 2 runs (3 to 12 atoms): 22 to 28 s each on 16 vCPUs (AMD EPYC, Intel Xeon).", "melt, quench and vibrations of the glass with PET-MAD, 6 runs (117 atoms): 1,901 to 2,045 s each on 4 vCPUs (AMD EPYC).", "r²SCAN relaxation of the glass in our DFT code, 6 runs (117 atoms): 92 to 457 s each on 16 vCPUs (AMD EPYC, Intel Xeon).", "levels of the glass in our DFT code, once with HSE06 and twice with dielectric-dependent PBE0, 6 runs (117 atoms): 309 to 605 s each on 16 vCPUs (AMD EPYC, Intel Xeon).", "melt and quench of the film with PET-MAD, 16 runs (138 atoms): 1,009 to 2,768 s each on 4 vCPUs (AMD EPYC, Intel Xeon).", "relaxation of the sheet on the film with PET-MAD and D3, 16 runs (174 atoms): 418 to 771 s each on 4 vCPUs (AMD EPYC).", "r²SCAN+rVV10 relaxation of the stack in our DFT code, 16 runs (174 atoms): 67 to 212 s each on 16 vCPUs (AMD EPYC, Intel Xeon)."]}